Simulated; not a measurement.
{"series": "Guests making the same hops into vacancies of amorphous Ir₄₅Ta₅₅, in which only the guest changes", "guest": "Hf", "host": "amorphous Ir₄₅Ta₅₅", "what": "One Hf atom on a site of Ir or Ta, hopping into a vacancy of that site's element beside it. A real glass needn't diffuse by vacancies, which can close up, above all when it's warm.", "method": "Plane-wave PAW DFT in our DFT code, in neutral cells at the host's own lattice, with a Gaussian smearing of 0.1 eV and no vibrational terms. r²SCAN relaxed the atoms to about 0.025 eV/Å, and ran climbing-image elastic bands to 0.06, at the one k-point (¼, ¼, ¼) and without the program's default test that a top has only one unstable direction. Its energies are single points with a search for lower electronic states, on a shifted 2×2×2 mesh, with a smooth cutoff centred on 570 eV, and are extrapolated to no smearing. PBEsol and RPBE have the same structures, scaled to the host's volume in that functional, with no relaxation or search of their own, so a very low barrier can come out negative. They start from r²SCAN's state, or for a foreign guest from V to Ni afresh, with a moment on it.", "search": "The learned potential PET-MAD-S 1.6 tried 24 random vacancies, each with up to three of its nearest like atoms. 20 stayed open at both ends of a hop with a barrier, and each took its easiest such hop. r²SCAN ran 12 of them for the host's own atom, and these are among those that it confirmed. So they aren't a fair sample of all its sites, and probably favour that atom over a guest. A guest starts from that atom's band. The potential also relaxed three bowed paths for it, and r²SCAN ran the lowest that went another way, if that was about as low. Other neighbours' hops, and the vacancy's way back round the guest, weren't tried.", "definitions": "The substitution energy is that of exchanging a host atom for the guest, with both elements as reservoirs. It and the binding count from any lower state to which the host relaxed once its atom was put back (host_settled_by_eV). A vacancy's formation energy is against its own element too. The binding is positive where the guest makes the vacancy cheaper to form. The barrier is the path's top over its start. The activation over the host's own atom is the guest's barrier, less that atom's on the same hop and less the binding. An element's reference is its crystal, relaxed in each functional: hexagonal close-packed Hf; face-centred cubic Ir; body-centred cubic Ta. A rate is (kT/h) exp(−barrier/kT), with that prefactor assumed, for a guest that is already at the start. It ignores the hop back, and so is no rate of diffusion. Neighbours lie within 0.45 Å of the sum of the two covalent radii. Charges and volumes are Bader's, and are null where the program warned of unstable basins at or beside the guest, and for Be, whose charges proved erratic. Moments are Hirshfeld's, and in a host that is otherwise no magnet a small one on the cell alone may be an artefact. atoms_near lists those within 3.6 Å of the guest, by their x, y and z from it in Å. band is at the one k-point, and gives each image's distance of the guest from its start in Å, and its energy in eV. Of the other bands, an unfinished one was usually stopped as too high, so its top is no saddle, and one to no well ends under 0.05 eV below its top. band's_warnings are the program's own codes. estimated_change_at_a_relaxed_volume_eV comes from the pressures and the bulk modulus, and isn't included in any value.", "lab_check": "This missed its check. In 14 cases in glasses of metals alone, changes between guests in the main method's mean activation over the host's own atom were set against those in measured activation energies of diffusion (Hahn et al., 1987; Dörner and Mehrer, 1991; Sharma et al., 1994; Faupel et al., 2003). They were off by a mean of 0.28 eV, or 99% of their measured size, and 3 of the 6 over 0.3 eV had the right sign. No barrier, binding, substitution energy or vacancy's energy was checked by itself.", "known_errors": "Sites differ, and one guest's barriers in one host scatter by a median 60% of their mean. A missed path leaves a barrier too high. Twice as many bowed paths from another seed moved 48 barriers by a mean of 0.000 eV (0.0% of their mean size). Going from the one k-point to the mesh moved 1309 barriers of voids and vacancies by a mean of 0.05 eV (5% of their mean size), and a 3×3×3 mesh then moved 16 voids' barriers by a mean of 0.02 eV (1% of their mean size). VASP's r²SCAN, on the same structures, differed from 23 barriers by a mean of 0.005 eV (0.5% of their mean size). The test of a top's order left 13 voids' barriers unchanged, 12 of them in metallic glasses. Three more, in trial cells of nitrides, gave no comparison, as the repeat found a lower start. No larger cell was tried.", "the_host": {"cells": "3 periodic cells with no surface, chosen from four or five for a low energy and no strong Bragg peak, though so small a cell can be partly ordered or demixed. Learned potentials quenched them from the melt (NEP89, under 1 GPa, at about 40 and 100 K/ps; PET-MAD-S 1.6 at about 70 K/ps). The learned PET-MAD-S 1.6 annealed each briefly and kept whichever of 630 or more local disturbances, swaps of unlike atoms among them, lowered it, and r²SCAN relaxed it to about zero stress. Such a glass can still settle further, and a deposited film can be more porous, less pure or crystalline.", "atoms_in_a_cell": {"Ir": 45, "Ta": 55}, "in_r²SCAN_without_spin": {"density_g_cm3": 18.39, "one_cell's_rough_bulk_modulus_GPa": 260, "states_at_the_Fermi_level_per_eV_and_atom": 0.63, "mean_Bader_charges_e": {"Ir": -1.43, "Ta": 1.17}}}, "over_the_hops": {"on_Ir_sites": {"substitution_energy_eV": {"count": 2, "mean": {"r²SCAN": 0.98, "PBEsol": 0.83, "RPBE": 0.9}, "r²SCAN's_range": [0.77, 1.18], "r²SCAN's_standard_error": 0.21, "methods'_agreement_beyond_0.05_eV": {"on_each_member's_sign": {"agree": 2, "disagree": 0}, "on_each_pair's_order": {"agree": 1, "disagree": 0}}}, "binding_to_the_vacancy_eV": {"count": 1, "mean": {"r²SCAN": -0.03, "PBEsol": -0.01, "RPBE": -0.06}, "methods'_agreement_beyond_0.05_eV": {"on_each_member's_sign": {"agree": 0, "disagree": 0, "too_close_to_tell": 1}}}, "barrier_eV": null, "activation_over_the_host's_own_atom_eV": null}, "on_Ta_sites": {"substitution_energy_eV": {"count": 2, "mean": {"r²SCAN": 0.16, "PBEsol": 0.12, "RPBE": 0.19}, "r²SCAN's_range": [0.03, 0.29], "r²SCAN's_standard_error": 0.13, "methods'_agreement_beyond_0.05_eV": {"on_each_member's_sign": {"agree": 1, "disagree": 0, "too_close_to_tell": 1}, "on_each_pair's_order": {"agree": 1, "disagree": 0}}}, "binding_to_the_vacancy_eV": {"count": 1, "mean": {"r²SCAN": 0.69, "PBEsol": 0.64, "RPBE": 0.66}, "methods'_agreement_beyond_0.05_eV": {"on_each_member's_sign": {"agree": 1, "disagree": 0}}}, "barrier_eV": {"count": 1, "mean": {"r²SCAN": 0.11, "PBEsol": 0.05, "RPBE": 0.1}, "methods'_agreement_beyond_0.05_eV": {"on_each_member's_sign": {"agree": 1, "disagree": 0}}}, "activation_over_the_host's_own_atom_eV": {"count": 1, "mean": {"r²SCAN": -1.38, "PBEsol": -1.26, "RPBE": -1.3}, "methods'_agreement_beyond_0.05_eV": {"on_each_member's_sign": {"agree": 1, "disagree": 0}}}}}, "hops": [{"hop": 1, "cell": 1, "between_sites_of": "Ta", "no_barrier": "The guest hardly rests at its start, as its path rises by under 0.05 eV, on the band or in the single points.", "no_binding": "The pair falls from its start with hardly any barrier, so that is no resting place.", "substitution_energy_eV": {"r²SCAN": 0.03, "PBEsol": 0.02, "RPBE": 0.08}, "barrier_of_the_host's_own_atom_eV": {"r²SCAN": 0.3, "PBEsol": 0.21, "RPBE": 0.27}, "vacancy's_formation_energy_with_no_guest_eV": {"r²SCAN": 1.76, "PBEsol": 1.9, "RPBE": 1.63}, "in_r²SCAN": {"with_no_vacancy": {"distance_from_the_site_Å": 0.0, "neighbours": {"Ir": {"count": 6, "shortest_Å": 2.57, "mean_Å": 2.76}, "Ta": {"count": 6, "shortest_Å": 2.77, "mean_Å": 2.99}}, "charge_e": 1.41, "volume_Å³": 12.5, "moment_μB": 0.0}, "at_the_start": {"neighbours": {"Ir": {"count": 7, "shortest_Å": 2.59, "mean_Å": 2.96}, "Ta": {"count": 6, "shortest_Å": 2.92, "mean_Å": 3.31}}, "charge_e": 1.68, "volume_Å³": 14.0, "moment_μB": 0.0, "atoms_near": "Ir 1.39 1.77 -1.29; Ir 1.51 -2.32 -0.39; Ir -0.37 1.70 2.24; Ir -1.22 2.56 -0.36; Ta -1.53 -2.25 1.08; Ir -0.22 -0.91 2.85; Ta -2.82 0.42 1.05; Ta 3.01 -0.04 -0.50; Ir 2.21 2.01 1.19; Ta -0.94 -2.73 -1.72; Ir -2.97 -1.28 -1.04"}}}, {"hop": 2, "cell": 1, "between_sites_of": "Ta", "barrier_eV": {"r²SCAN": 0.11, "PBEsol": 0.05, "RPBE": 0.1}, "end_over_start_eV": {"r²SCAN": -0.53, "PBEsol": -0.57, "RPBE": -0.46}, "substitution_energy_eV": {"r²SCAN": 0.29, "PBEsol": 0.22, "RPBE": 0.3}, "binding_to_the_vacancy_eV": {"r²SCAN": 0.69, "PBEsol": 0.64, "RPBE": 0.66}, "activation_over_the_host's_own_atom_eV": {"r²SCAN": -1.38, "PBEsol": -1.26, "RPBE": -1.3}, "barrier_of_the_host's_own_atom_eV": {"r²SCAN": 0.8, "PBEsol": 0.68, "RPBE": 0.75}, "vacancy's_formation_energy_with_no_guest_eV": {"r²SCAN": 2.48, "PBEsol": 2.58, "RPBE": 2.29}, "log10_of_the_hop's_rate_per_s": {"100 °C": {"r²SCAN": 11.4, "PBEsol": 12.2, "RPBE": 11.5, "spread": 0.8}, "400 °C": {"r²SCAN": 12.3, "PBEsol": 12.7, "RPBE": 12.4, "spread": 0.4}}, "in_r²SCAN": {"with_no_vacancy": {"distance_from_the_site_Å": 0.1, "neighbours": {"Ir": {"count": 4, "shortest_Å": 2.71, "mean_Å": 2.8}, "Ta": {"count": 8, "shortest_Å": 2.8, "mean_Å": 2.95}}, "charge_e": 1.17, "volume_Å³": 13.4, "moment_μB": 0.0}, "at_the_start": {"neighbours": {"Ir": {"count": 4, "shortest_Å": 2.69, "mean_Å": 2.8}, "Ta": {"count": 8, "shortest_Å": 2.89, "mean_Å": 3.17}}, "charge_e": 1.53, "volume_Å³": 14.4, "moment_μB": 0.0, "atoms_near": "Ir 2.26 -0.45 -1.39; Ir -0.41 -0.72 2.56; Ir -0.31 -0.20 -2.81; Ta -1.80 1.97 -1.13; Ta 2.19 -1.38 1.35; Ir -1.12 2.05 1.86; Ta -2.81 0.24 1.09; Ta 0.73 3.08 0.52; Ta 2.87 1.41 0.38; Ta 1.13 2.16 -2.17; Ta 1.46 1.19 2.84; Ta -2.81 -0.91 -1.73"}, "at_the_top": {"neighbours": {"Ir": {"count": 5, "shortest_Å": 2.68, "mean_Å": 2.92}, "Ta": {"count": 10, "shortest_Å": 2.93, "mean_Å": 3.47}}, "charge_e": 1.6, "volume_Å³": 14.7, "moment_μB": 0.0, "atoms_near": "Ir -0.23 -0.13 2.67; Ir 2.40 0.14 -1.22; Ir -0.17 0.41 -2.73; Ta 2.39 -0.78 1.51; Ta -2.63 0.80 1.21; Ta -1.55 2.47 -0.99; Ir 1.40 -2.75 -0.09; Ta -2.70 -0.35 -1.65; Ir -0.92 2.58 1.97"}, "moving_most_across_the_top": "the guest", "at_the_end": {"neighbours": {"Ir": {"count": 7, "shortest_Å": 2.7, "mean_Å": 3.03}, "Ta": {"count": 8, "shortest_Å": 3.03, "mean_Å": 3.27}}, "charge_e": 1.66, "volume_Å³": 14.1, "moment_μB": 0.0}, "jump_Å": 1.79, "neighbours_left_behind": 5, "other_atoms_that_moved_over_1_Å": [], "band": [[0.0, 0.0], [0.6, 0.07], [1.0, 0.0], [1.4, -0.2], [1.7, -0.43], [1.8, -0.52], [1.8, -0.54]], "moved_with_spin": false, "rise_in_the_cell's_pressure_from_start_to_top_GPa": -0.29, "estimated_change_at_a_relaxed_volume_eV": {"barrier": -0.01}}}, {"hop": 3, "cell": 2, "between_sites_of": "Ir", "no_barrier": "Beside this guest, a host atom (Ta) moved into the vacancy, so the guest doesn't make this hop.", "no_binding": "The vacancy didn't stay open beside this guest.", "substitution_energy_eV": {"r²SCAN": 1.18, "PBEsol": 0.99, "RPBE": 1.09}, "barrier_of_the_host's_own_atom_eV": {"r²SCAN": 1.31, "PBEsol": 1.44, "RPBE": 1.19}, "vacancy's_formation_energy_with_no_guest_eV": {"r²SCAN": 3.1, "PBEsol": 3.02, "RPBE": 2.92}, "in_r²SCAN": {"with_no_vacancy": {"distance_from_the_site_Å": 0.2, "neighbours": {"Ir": {"count": 6, "shortest_Å": 2.6, "mean_Å": 2.78}, "Ta": {"count": 7, "shortest_Å": 2.82, "mean_Å": 2.99}}, "charge_e": 1.37, "volume_Å³": 12.4, "moment_μB": 0.0}, "at_the_start": {"neighbours": {"Ir": {"count": 5, "shortest_Å": 2.61, "mean_Å": 2.82}, "Ta": {"count": 9, "shortest_Å": 2.77, "mean_Å": 3.11}}, "charge_e": 1.19, "volume_Å³": 13.2, "moment_μB": 0.0, "atoms_near": "Ir 1.18 2.27 0.50; Ir -1.93 -1.95 0.26; Ta 2.57 -0.81 0.65; Ir -0.02 -1.92 2.03; Ta -1.02 -0.87 -2.50; Ta -2.82 0.49 -0.27; Ta 0.79 0.45 2.73; Ir -1.29 1.91 1.84; Ta 0.92 1.64 -2.27; Ta 0.56 -2.86 -0.46; Ir -1.21 2.59 -0.89; Ta 2.12 -1.09 -2.14"}}}, {"hop": 4, "cell": 3, "between_sites_of": "Ir", "no_barrier": "From both sites the guest relaxed to within 1 Å of one place, so it makes no hop between them.", "substitution_energy_eV": {"r²SCAN": 0.77, "PBEsol": 0.68, "RPBE": 0.72}, "binding_to_the_vacancy_eV": {"r²SCAN": -0.03, "PBEsol": -0.01, "RPBE": -0.06}, "barrier_of_the_host's_own_atom_eV": {"r²SCAN": 0.81, "PBEsol": 0.84, "RPBE": 0.77}, "vacancy's_formation_energy_with_no_guest_eV": {"r²SCAN": 2.31, "PBEsol": 2.32, "RPBE": 2.15}, "in_r²SCAN": {"with_no_vacancy": {"distance_from_the_site_Å": 0.4, "neighbours": {"Ir": {"count": 4, "shortest_Å": 2.6, "mean_Å": 2.77}, "Ta": {"count": 9, "shortest_Å": 2.85, "mean_Å": 3.14}}, "charge_e": 1.4, "volume_Å³": 13.4, "moment_μB": 0.0}, "at_the_start": {"neighbours": {"Ir": {"count": 4, "shortest_Å": 2.59, "mean_Å": 2.97}, "Ta": {"count": 9, "shortest_Å": 2.79, "mean_Å": 3.18}}, "charge_e": 1.34, "volume_Å³": 14.6, "moment_μB": 0.0, "atoms_near": "Ir -1.51 -0.93 -1.90; Ir -0.61 -0.22 2.67; Ta 1.46 1.48 1.87; Ta 0.13 1.46 -2.44; Ta -1.07 -2.55 0.80; Ta 2.97 -0.34 0.03; Ir 1.89 2.32 -0.60; Ta -2.44 1.76 -1.04; Ta 1.60 -1.90 2.07; Ta -1.39 2.26 1.89; Ir 2.49 0.32 -2.42"}}}], "run_times": ["r²SCAN relaxations and elastic bands in our DFT code, for a hop into a vacancy, 3 runs (99 atoms): 33 to 50 s each on one H200.", "searches for lower electronic states, and single points in r²SCAN, PBEsol and RPBE, in our DFT code, 6 runs (99 to 100 atoms): 58 to 162 s each on one H200.", "a search for paths on the learned potential PET-MAD-S 1.6, 4 runs (99 atoms): 151 to 613 s each on 4 vCPUs (AMD EPYC, Intel Xeon).", "r²SCAN relaxations and elastic bands in our DFT code, for a hop into a vacancy, 5 runs (99 atoms): 30 to 107 s each on one H100.", "searches for lower electronic states, and single points in r²SCAN, PBEsol and RPBE, in our DFT code, 9 runs (99 to 100 atoms): 60 to 174 s each on one H100.", "r²SCAN relaxations in our DFT code, of a guest on the host's site, 4 runs (100 atoms): 401 to 548 s each on 8 vCPUs (AMD EPYC 9755).", "r²SCAN relaxation of an element's crystal in our DFT code, 3 runs (1 to 2 atoms): 9 to 35 s each on 8 vCPUs (AMD EPYC).", "PBEsol relaxation of an element's crystal in our DFT code, 3 runs (1 to 2 atoms): 7 to 19 s each on 8 vCPUs (AMD EPYC).", "RPBE relaxation of an element's crystal in our DFT code, 3 runs (1 to 2 atoms): 7 to 25 s each on 8 vCPUs (AMD EPYC)."]}